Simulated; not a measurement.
{"step": "SiClCH3* → SiCH3* + Cl*", "face": "C54-TiSi₂(131)", "about": "Part of a network of reactions for the thermal atomic layer deposition of TiSi2 on itself. The slab was cut from the crystal at rev-vdW-DF2's lattice (a = 4.805, b = 8.267, c = 8.541 Å), and is 7.5 Å thick, with its lowest 50% of atoms held and Si and Ti outermost. In rev-vdW-DF2 its surface energy is 10% above that of the lowest face that was tried, (111), at chemical potentials midway between those of the film's equilibria with its two neighbouring solids. In rev-vdW-DF2's tests of this slab with Cl, CO and an adatom, a finer k-mesh than the energies' moved an energy of adsorption by up to 0.01 eV (0.8%), a wider cell (where the site was the same) by 0.008 eV (0.5%), and more held layers by 0.01 eV (0.7%), where the percentages are of those energies' mean size. By rev-vdW-DF2's static energies this ending would take up more Si even at the film's Si-poor limit, so a lone fragment here binds to a face that would probably be partly covered. The film is taken to be this form of the crystal, though it may grow in another, or be amorphous.", "method": "Plane-wave PAW DFT in our DFT code. rev-vdW-DF2 made the structures and vibrations, from starts that learned potentials proposed, and r²SCAN+rVV10, optB88-vdW and RPBE are single points on those structures. optB88-vdW is close kin to rev-vdW-DF2, so their agreement shows little, and RPBE has no dispersion, so it binds large fragments too weakly. A star marks what is adsorbed. Each fragment is alone in its cell on a clean face, where a film that grows is crowded and rough. Energies are electronic, with no zero-point energy unless they say so. The slab is Ti24Si48, with its lowest 36 atoms held, in a cell of 1.11 nm² by 25 Å, with a dipole correction. Its k-mesh is 2×2 shifted for structures and 3×3 shifted for energies, which are extrapolated from a Gaussian smearing of 0.2 eV. Each energy had a search for lower electronic states. rev-vdW-DF2's also tested for a magnet, and the other methods have spin only where it found one. Wavenumbers are with the slab held still, so by the reduced mass the stretch of a bond to one of its atoms is too low, by up to about half where that atom is much the lighter. Reactants and products are each at their lowest found, and apart, from runs that aren't among those timed here. Atoms count as bonded within 1.22 times the sum of their covalent radii plus 0.1 Å, and hollows of different stacking aren't told apart.", "search": "The learned potential PET-MAD began 18 scans and 40 guesses with the bonds half made, and refined the lowest, which it also tried at 24 other places. Another learned potential climbed from 32 copies of the lowest tops. DFT tried 2 of the lowest paths, and a lower one may exist. Moves between sites and conformers are taken to be faster than the step. One calculator jumped between all these structures, which is the likely cause of any warning on its trajectory's energy.", "known_errors": ["Against 15 barriers of small molecules on Ru, Rh, Ir and NiAl, derived from measurements (three are those of functionals that match molecular beams, one of them RPBE), the mean absolute error was 0.41 eV (46% of the mean size) in rev-vdW-DF2, 0.50 (55%) in r²SCAN+rVV10, 0.35 (39%) in optB88-vdW and 0.16 (18%) in RPBE. On average rev-vdW-DF2 put the 7 from the gas 0.56 eV (77%) too low, the 5 splittings on the surface 0.29 eV (31%) too low and the 3 recombinations 0.28 eV (22%) too high. In rev-vdW-DF2, 29 differences between them of over 0.2 eV (0.87 on average) were 58% off, and 86% had the right sign. So rev-vdW-DF2 missed our pass mark (0.2 eV and 25%, with differences under 50% off and 85% right in sign). RPBE met it. Trends between faces are barely tested. No measured case had a halogen, a precursor or a large ligand, or was on Mo or a silicide.", "A random 162 steps were searched again on PET-MAD alone, about three times as hard and from another seed. In rev-vdW-DF2 its top was over 0.1 eV lower (about 14% of a typical barrier) in 24, and that much higher in 11. Only 10 of the lower ones were converged saddles that lead to the products, and those were at most 0.5 eV lower.", "As a test of the program alone, VASP made r²SCAN+rVV10 single points on the same structures for 1099 steps of smaller fragments without spin. Its barriers differed from our DFT code's by a mean 0.004 eV (0.6% of their mean size), and by at most 0.03."], "outcome": "The top is a saddle that was converged on DFT's forces, with a negative curvature along its mode. DFT relaxations from its two sides gave the structures before and after it. Those could stop at 0.05 eV/Å, so either may be a shelf and no true minimum.", "top_above_the_reactants_eV": {"rev-vdW-DF2": 0.05, "r²SCAN+rVV10": 0.04, "optB88-vdW": 0.03, "RPBE": 0.05, "range": "0.02 eV, of values near zero (0.02 eV without RPBE)"}, "reaction_energy_eV": {"rev-vdW-DF2": -0.97, "r²SCAN+rVV10": -1.12, "optB88-vdW": -0.98, "RPBE": -1.07, "range": "0.15 eV, 14% of their mean size (0.15 eV without RPBE)", "signs": "agree"}, "rates": {"about": "By transition-state theory, at kT/h over the highest in free energy of the top and the two sides, with no tunnelling, diffusion or count of equivalent paths. Where two fragments meet, a constant is per site, and is to be multiplied by both coverages. The adsorbate's atoms vibrate harmonically on a rigid slab, with imaginary modes and those under 50 cm⁻¹ raised to that, which understates the entropy of what is loosely bound.", "°C": [200, 300, 400], "forward": {"rev-vdW-DF2_zero_point_change_to_the_top_eV": 0.0, "rev-vdW-DF2_prefactor_over_the_top_at_300_°C_per_s": "8.4e+11", "log10_rate_constant_per_s": {"rev-vdW-DF2": [11.4, 11.5, 11.6], "r²SCAN+rVV10": [11.5, 11.6, 11.6], "optB88-vdW": [11.6, 11.7, 11.7], "RPBE": [11.4, 11.5, 11.6], "range": [0.2, 0.2, 0.1], "range_without_RPBE": [0.2, 0.2, 0.1]}}, "backward": {"rev-vdW-DF2_zero_point_change_to_the_top_eV": 0.0, "rev-vdW-DF2_prefactor_over_the_top_at_300_°C_per_s": "5.5e+11", "log10_rate_constant_per_s": {"rev-vdW-DF2": [0.9, 2.8, 4.1], "r²SCAN+rVV10": [-0.6, 1.5, 3.0], "optB88-vdW": [1.1, 2.9, 4.2], "RPBE": [-0.1, 1.9, 3.4], "range": [1.7, 1.4, 1.2], "range_without_RPBE": [1.7, 1.4, 1.2]}}}, "in_rev-vdW-DF2": {"apart": {"SiClCH3*": "Si to 1 Si and 2 Ti; Cl to 1 Ti", "SiCH3*": "Si to 3 Si and 2 Ti", "Cl*": "Cl to 1 Ti"}, "along_the_path": {"before": {"eV_against_the_top_on_the_structures_mesh": 0.0, "parting_Si5–Cl6_Å": 2.34, "bonded": "Si to 1 Si and 1 Ti; Cl to 1 Ti"}, "top": {"eV_against_the_top_on_the_structures_mesh": 0.0, "parting_Si5–Cl6_Å": 2.39, "bonded": "Si to 2 Si and 1 Ti; Cl to 1 Ti"}, "after": {"eV_against_the_top_on_the_structures_mesh": -0.82, "parting_Si5–Cl6_Å": 3.43, "bonded": "Si to 3 Si and 2 Ti; Cl to 1 Ti"}}, "at_the_top": {"bonds_to_the_slab_Å": {"Si5–Si(s)": [2.41, 2.88], "Si5–Ti(s)": [2.57], "Cl6–Ti(s)": [2.45]}, "own_bonds_Å": {"C1–H2": 1.1, "C1–H3": 1.1, "C1–H4": 1.1, "C1–Si5": 1.9, "Si5–Cl6": 2.39}, "bader_charge_e": -0.41, "bader_charges_e": {"C1": -0.69, "H2": 0.03, "H3": 0.02, "H4": 0.02, "Si5": 0.89, "Cl6": -0.69}, "work_function_eV": {"clean": 4.38, "with_it": 4.43}, "d_band_centre_of_the_bonded_atoms_when_clean_eV": 0.95, "largest_move_of_a_slab_atom_Å": 0.13, "wavenumbers_cm-1": "26i 83 86 136 193 196 201 219 276 641 732 759 1211 1388 1397 2931 3015 3026", "structure_Å": "C1 0.00 0.00 3.30; H2 -1.09 0.05 3.40; H3 0.42 -0.55 4.15; H4 0.40 1.02 3.29; Si5 0.52 -0.83 1.67; Cl6 -0.66 -2.82 2.27; Si(s) 0.91 -2.47 -0.67; Si(s) -0.29 0.67 -0.04; Ti(s) 2.42 -0.51 -0.03; Ti(s) -1.23 -3.65 0.04"}}, "run_times": ["a search for a fragment's poses with the learned potential PET-MAD (78 atoms): 627 s on 16 vCPUs (Intel Xeon).", "a search for a step's saddles with the learned potential PET-MAD (78 atoms): 548 s on 16 vCPUs (AMD EPYC).", "rev-vdW-DF2 search for a saddle and its ends in our DFT code, with the learned potential PET-MAD choosing the steps (78 atoms): 480 s on 16 vCPUs (Intel Xeon).", "rev-vdW-DF2 relaxation of a slab in our DFT code (72 atoms): 31 s on 16 vCPUs (AMD EPYC).", "rev-vdW-DF2 single point on a slab in our DFT code, with a search for lower electronic states, 3 runs (72 to 78 atoms): 14 to 344 s each on 16 vCPUs (AMD EPYC, Intel Xeon).", "r²SCAN+rVV10 single point on a slab in our DFT code, with a search for lower electronic states, 2 runs (72 to 78 atoms): 104 to 358 s each on 16 vCPUs (AMD EPYC, Intel Xeon).", "optB88-vdW single point on a slab in our DFT code, with a search for lower electronic states, 2 runs (72 to 78 atoms): 31 to 141 s each on 16 vCPUs (AMD EPYC, Intel Xeon).", "RPBE single point on a slab in our DFT code, with a search for lower electronic states, 2 runs (72 to 78 atoms): 31 to 40 s each on 16 vCPUs (AMD EPYC, Intel Xeon).", "searches for saddles and their ends with a learned potential, and not DFT (78 atoms): 22 s on one shared H100.", "rev-vdW-DF2 force constants of an adsorbate by finite differences in our DFT code (78 atoms): 777 s on 16 vCPUs (Intel Xeon)."]}